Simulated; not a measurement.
{"title": "A matched pair for the selective deposition of Ru: Ru(EtCp)₂, with APTES as the inhibitor, on TiN(100) and on Si₃N₄", "precursor": "Ru(EtCp)₂ [bis(ethylcyclopentadienyl)ruthenium]", "inhibitor": "APTES [(3-aminopropyl)triethoxysilane]", "series": ["Selective deposition: Ru(EtCp)₂ [bis(ethylcyclopentadienyl)ruthenium], after each inhibitor, on two surfaces. The first is bare TiN(100), and the second is amorphous Si₃N₄ with 4.3 NH₂ and 4.3 NH per nm²"], "method": "Plane-wave PAW DFT, on periodic slabs. Learned potentials quenched any glass and proposed the poses and paths, and r²SCAN+rVV10 refined the lowest, so it gives the structures, bond lengths and charges. The other functionals' energies are single points on those structures, with hybrids only where the slab has a gap. A lower pose or path may exist, and only a few sorts of first reaction were searched. On a layer those were up to three sorts at what is left of the surface, and one attack on the inhibitor.", "known_errors": "Such calculations failed our test of whether they predict a measured selectivity. A kinetic rule, which we fixed beforehand, turned their energies into a call of growth on one surface, on the other, or with no selectivity. It was right for 22 of 50 published cases (44%), where always saying “no selectivity” is right for 25. Of the 25 selective cases it got 6 and had 3 backwards, and it called 9 of the other 25 selective. Where all the functionals agreed it was right for 19 of 38. On 24 further cases it got 11, as does that same guess. This tests the slabs, the energies and that rule together, and says nothing of any one energy's accuracy. The simpler comparisons of rates that are given here weren't tested themselves, and neither they nor the methods' agreement should be read as a forecast of whether or where a film grows. Each surface is one small, ideal patch, which is taken to stay as it is. A rate is that of the most reactive site that was found, however scarce, so a face with few such sites can seem as reactive as one with many. Steps, grain boundaries, dirt, later reactions, the precursor's decomposition in the gas and the growth of nuclei are left out, so a ratio of first steps' rates isn't a film's selectivity. This method's transition states missed our check against measurements: r²SCAN+rVV10 put 18 of 19, mostly of small molecules on silicon and metals, lower against the gas than experiments do, and was off by 0.38 eV on average (76% of their mean size, or 3.7 decades in a rate at 250 °C), and rev-vdW-DF2 by 0.30 eV (59%). A second check judged r²SCAN+rVV10's mean errors by pass marks that we fixed beforehand. Its measurements are mostly of small molecules, and its desorptions mostly of weakly bound ones, near 200 K. The 55 free-energy barriers to desorption from metals were 22% off, mostly too high, which passes, but is no better than guessing one value for all (rev-vdW-DF2 was 30% off, mostly too low, and misses). Without Au and Ag r²SCAN+rVV10's error is 32%, which would miss. The 31 on bare oxides and graphite were 18% off, which passes (rev-vdW-DF2 was 29% off, and misses). The 20 prefactors of desorption were 1.5 decades off, mostly too high, which only just passes, but is no better than guessing one value for all. The 16 free-energy barriers to a first reaction on metals were 26% off, mostly too low, which misses (rev-vdW-DF2 was 26% off, mostly too low, and misses). The 14 free-energy barriers to a layer's decomposition on metals were 51% off, mostly too high, which misses, and is no better than guessing one value for all (rev-vdW-DF2 was 50% off, and misses). The worst was four times too high, in a perfect layer that left its fragments no free site, and 3 more layers gave no value. The 10 chances that a precursor reacts at a collision were 4.2 decades off, too high in 8, which misses, and is no better than guessing one value for all (rev-vdW-DF2 was 4.0 decades off, too high in 8, and misses). About half of those references are our estimates from the dose that saturates a face, whereas the calculation is for its best site. The 12 chances that H₂ or CH₄ reacts at a collision with a metal were 1.6 decades off, too high in 12, which passes (rev-vdW-DF2 was 1.0 decades off, too high in 10, and passes). The 43 full layers' densities were 27% off, which misses. On metals the outcome was right for 42 of 43 molecules that react on heating, and 18 of 27 that leave whole, which misses. Another 5 of its slowest cases hadn't ended. No rate was checked for a precursor of Mo, Ru or Hf, on a native oxide, or for any precursor on a layer. The Si₃N₄ slab isn't in its lowest form. The values here count from the slab as it was prepared, unless they say otherwise.", "definitions": "Energies are electronic ones, in eV, with no zero-point term. A binding energy, a top and a reaction energy count from the surface and the molecule apart, and are negative where they lie lower. A reaction's top is its highest saddle, or what stands in for one, and its products may lie higher still. Its barrier is that top above the whole molecule's bound state, as it's given. No barrier was searched between that state and the gas or a path's start, so the desorption barrier is taken as the binding's size. A reaction's values are those of the site where its path was followed, and its product may lie lower at another. A table of the fastest reaction's rates takes each method's own fastest at each temperature. But on a layer each reaction's way in from the gas was followed too, and gives the top where it's the harder step. A layer's loss counts from the intact layer, with any co-reactant apart. It's that of one of the better-held molecules, so a weaker one may go sooner, and the last ones later. A method that has no value for it is given r²SCAN+rVV10's in the fates. Those and the uptakes are a freshly dosed layer's, before any co-reactant. A star marks what is bound to the surface, and ·H a molecule or ligand that has taken up a hydrogen.", "rates": {"about": "Rates are by transition-state theory, from each named method's energies on r²SCAN+rVV10's structures, with a value for each temperature. The spread is the range of the methods' logarithms. rev-vdW-DF2 and optB88-vdW are close kin, so their agreement shows little. Gases are ideal, with their translation, rigid rotation, symmetry number and spin. Calculated vibrations are r²SCAN+rVV10's harmonic ones, of the whole molecule and of the surface's light atoms that it engages. A small imaginary one counts as real, and any under 50 cm⁻¹ is raised to that. Estimated vibrations come from a rule of ours, which turns a gas's rigid motions into soft vibrations and is fitted to calculated ones, so their prefactors are only typical ones. On 919 calculated states, most of them outside that fit, it misses the free energy's thermal part by 12% on average (about 13-fold in a rate at 280 °C), and by far more with bulky ligands, so it's shifted to match a like calculated state where there is one. For a bulky precursor that is bonded or reacting on an insulator's layer, that shift instead comes from fits of ours to how tightly its structure is held, made on about 4,000 calculated states. With each face left out in turn, they miss those states' thermal part by 5% on average (about threefold in a rate at 250 °C). They're less sure in the most crowded states, and at a top that is no saddle. On a conductor's layer the same fits are used, and are less sure, since they were made on insulators. They're corrected there by half of their mean miss on the clean face, for that precursor or else for others. Every site is taken to cover 0.2 nm², to match the calculated one, to ignore its neighbours and to trap each molecule that strikes it while it's empty. Desorption follows from that by detailed balance. “At once” marks a constant over kT/h, about 10¹³ s⁻¹, where this theory fails and no spread is given. A reaction's rate is how fast an unreacted site is converted for good, if that were its only reaction. A product can fall back until its by-product leaves, or until a further step uses it up, which is assumed to take a second. Only the time that a site spends unreacted is counted, so a rate can exceed that step's. A layer's group that leaves as a molecule counts as lost only once it's in the gas. An H atom that splits off an arriving molecule on a metal is assumed not to return. The rate includes the wait for a molecule, so it can't exceed the collisions, and methods that all reach that limit may still differ on the barrier. Tunnelling, other conformers and a weakly bound molecule's free gliding are left out, so the spread isn't the whole error. These are single steps on an ideal face, and not rates of growth.", "celsius": [150, 250, 350], "pressures_Pa": {"precursor": 10, "inhibitor": 100}}, "surfaces": {"TiN(100)": {"is": "bare TiN(100)", "work_function_eV": {"r²SCAN+rVV10": 2.79}}, "Si₃N₄": {"is": "amorphous Si₃N₄ with 4.3 NH₂ and 4.3 NH per nm²", "note": "This is one patch of 1.2 nm² of one glass, whose sites differ from each other and from other patches'. Its top has tetrahedra that share an edge, which may be unusually reactive.", "slab's_band_edges_from_the_vacuum_eV": {"r²SCAN+rVV10": {"highest_filled": -4.53, "lowest_empty": -0.76}, "HSE06-D3(BJ)": {"highest_filled": -5.15, "lowest_empty": -0.75}}}}, "precursor_on_the_clean_surfaces": {"TiN(100)": {"cell": "1.16 nm², 104 atoms before the gas, 3×3 k-points and 510 eV", "doubts": ["Some of these results are doubtful; see the notes after them."], "whole_molecule": {"held_by": "no bond or hydrogen bond, going by distances", "shortest_distances_Å": {"its C to the face's Ti": 2.78}, "bader_charge_of_the_bound_molecule_e": -0.08, "binding_energy_eV": {"r²SCAN+rVV10": -1.09, "rev-vdW-DF2": -0.86, "optB88-vdW": -1.1, "spread": "0.24 eV (22%)"}, "vibrations": "calculated", "desorption": {"log10_prefactor_per_second_at_250_C": 17.9, "log10_rate_constant_per_second": {"r²SCAN+rVV10": [5.9, 8.2, 9.8], "rev-vdW-DF2": [8.6, 10.4, 11.6], "optB88-vdW": [5.8, 8.2, 9.7], "spread": [2.8, 2.2, 1.9]}}}, "fastest_reaction_by_r²SCAN+rVV10_at_250_C": {"equation": "Ru(EtCp)₂ → C₁₄H₁₇Ru* + H*, by C–H scission, on the face's metal atoms", "doubts": ["Some of these results are doubtful; see the notes after them."], "sort": "scission of one of its C–H bonds on the face's metal atoms", "lengths_at_its_top_Å": {"C–H, parting": 2.07}, "bader_charge_of_the_gas's_atoms_at_its_end_e": -1.14, "reaction_energy_eV": {"rev-vdW-DF2": -0.2, "optB88-vdW": -0.58}, "vibrations": "calculated", "log10_prefactor_per_second_at_250_C": 13.2, "notes_on_the_results": {"doubts": ["By r²SCAN+rVV10 at 250 °C its H could return within a second, so its rate holds only if that H is carried off.", "On its path the molecule comes near its periodic image, so the values include that contact.", "Its reaction energy is that of a lower form of the product, to which no way was calculated."]}}, "other_reactions": [{"equation": "Ru(EtCp)₂ → C₁₄H₁₇Ru* + H*, by C–H scission, with the H going to the face's N", "doubts": ["Some of these results are doubtful; see the notes after them."], "r²SCAN+rVV10": {"reaction_energy_eV": -0.38}, "notes_on_the_results": {"doubts": ["At 250 °C its product mostly falls back.", "On its path the molecule comes near its periodic image, so the values include that contact."]}}, {"equation": "Ru(EtCp)₂ → Ru(EtCp)* + EtCp*", "r²SCAN+rVV10": {"reaction_energy_eV": -1.98}}], "notes_on_the_results": {"doubts": ["The program warned of the electronic state or energy of the bound molecule (density in vacuum)."]}}, "Si₃N₄": {"cell": "1.16 nm², 105 atoms before the gas, 1×1 k-points and 510 eV", "doubts": ["Some of these results are doubtful; see the notes after them."], "whole_molecule": {"held_by": "no bond or hydrogen bond, going by distances", "shortest_distances_Å": {"its H to the face's Si": 2.65}, "bader_charge_of_the_bound_molecule_e": -0.01, "binding_energy_eV": {"r²SCAN+rVV10": -0.91, "rev-vdW-DF2": -0.8, "optB88-vdW": -1.08, "HSE06-D3(BJ)": -1.05, "ωB97M-V": -1.04, "spread": "0.28 eV (31%)"}, "vibrations": "calculated", "desorption": {"log10_prefactor_per_second_at_250_C": 17.6, "log10_rate_constant_per_second": {"r²SCAN+rVV10": [8.0, 9.8, 11.0], "rev-vdW-DF2": [9.3, 10.9, 12.0], "optB88-vdW": [6.0, 8.2, 9.7], "HSE06-D3(BJ)": [6.3, 8.5, 9.9], "ωB97M-V": [6.5, 8.6, 10.0], "spread": [3.3, 2.7, 2.3]}}}, "fastest_reaction_by_r²SCAN+rVV10_at_250_C": {"equation": "N–H* + Ru(EtCp)₂ → N–Ru(EtCp)* + EtCpH", "doubts": ["Some of these results are doubtful; see the notes after them."], "sort": "exchange of its EtCp with the face's N–H", "lengths_at_its_top_Å": {"N–H, parting": 1.43, "H–C, forming": 1.29, "Ru–N, forming": 2.11}, "reaction_energy_with_the_by_product_in_the_gas_eV": {"r²SCAN+rVV10": 1.74, "rev-vdW-DF2": 1.67, "optB88-vdW": 1.47, "HSE06-D3(BJ)": 1.69, "ωB97M-V": 1.82, "spread": "0.35 eV (20%)"}, "desorption_barrier_of_the_by_product_eV": {"r²SCAN+rVV10": 0.66, "rev-vdW-DF2": 0.56, "optB88-vdW": 0.74, "HSE06-D3(BJ)": 0.54, "ωB97M-V": 0.48, "spread": "0.26 eV (39%)"}, "vibrations": "calculated", "log10_prefactor_per_second_at_250_C": 12.3, "notes_on_the_results": {"doubts": ["A stretch of its way has no located saddle, and a higher one may lie there.", "A path with a saddle 0.18 eV lower was passed over, for its poorer product or its other stages."]}}, "notes_on_the_results": {"doubts": ["The bound molecule comes within 2.7 Å of its periodic image, so its energy includes that contact."]}}}, "inhibitor_on_the_clean_surfaces": {"TiN(100)": {"cell": "1.16 nm², 104 atoms before the gas, 3×3 k-points and 540 eV", "doubts": ["Some of these results are doubtful; see the notes after them."], "whole_molecule": {"held_by": "1 bond between its Si and the face's N, 3 bonds between its O and the face's Ti and 1 bond between its N and the face's Ti", "shortest_distances_Å": {"its Si to the face's N": 1.77, "its O to the face's Ti": 2.08, "its N to the face's Ti": 2.37}, "its_most_stretched_bond": "Si–O, by 13%", "bader_charge_of_the_bound_molecule_e": -0.06, "binding_energy_eV": {"r²SCAN+rVV10": -2.99, "rev-vdW-DF2": -2.52, "optB88-vdW": -2.8, "spread": "0.47 eV (16%)"}, "vibrations": "calculated", "desorption": {"log10_prefactor_per_second_at_250_C": 22.8, "log10_rate_constant_per_second": {"r²SCAN+rVV10": [-12.0, -5.3, -0.8], "rev-vdW-DF2": [-6.4, -0.8, 3.0], "optB88-vdW": [-9.7, 0.7]}}}, "fastest_reaction_by_r²SCAN+rVV10_at_250_C": {"equation": "APTES → C₉H₂₂NO₃Si* + H*, by N–H scission, with the H going to the face's N", "doubts": ["Some of these results are doubtful; see the notes after them."], "sort": "scission of its N–H bond at the face's N", "lengths_at_its_top_Å": {"N–H, parting": 1.47, "H–N, forming": 1.17}, "bader_charge_of_the_gas's_atoms_at_its_end_e": -0.3, "vibrations": "calculated and estimated", "log10_prefactor_per_second_at_250_C": 14.6, "notes_on_the_results": {"doubts": ["By r²SCAN+rVV10 at 250 °C its H could return within a second, so its rate holds only if that H is carried off.", "Its product is only a shoulder just past the saddle, and no settled form of it was found.", "On its path the molecule comes near its periodic image, so the values include that contact."]}}, "other_reactions": [{"equation": "APTES → Si(OEt)₂(C₃H₈N)* + OEt*", "doubts": ["Some of these results are doubtful; see the notes after them."], "notes_on_the_results": {"doubts": ["At 250 °C its product mostly falls back.", "Its product is only a shoulder just past the saddle, and no settled form of it was found.", "On its path the molecule comes near its periodic image, so the values include that contact."]}}, {"equation": "APTES → C₉H₂₂NO₃Si* + H*, by C–H scission, with the H going to the face's N", "doubts": ["Some of these results are doubtful; see the notes after them."], "notes_on_the_results": {"doubts": ["At 250 °C its product mostly falls back.", "On its path the molecule comes near its periodic image, so the values include that contact."]}}], "notes_on_the_results": {"doubts": ["The bound molecule comes within 2.7 Å of its periodic image, so its energy includes that contact."]}}, "Si₃N₄": {"cell": "1.16 nm², 105 atoms before the gas, 1×1 k-points and 540 eV", "doubts": ["Some of these results are doubtful; see the notes after them."], "whole_molecule": {"held_by": "1 bond between its N and the face's Si, 1 hydrogen bond between its H and the face's N and 2 hydrogen bonds between its O and the face's H", "shortest_distances_Å": {"its N to the face's Si": 2.04, "its H to the face's N": 1.91, "its O to the face's H": 2.04}, "bader_charge_of_the_bound_molecule_e": -0.02, "binding_energy_eV": {"r²SCAN+rVV10": -1.37, "rev-vdW-DF2": -1.25, "optB88-vdW": -1.55, "HSE06-D3(BJ)": -1.45, "ωB97M-V": -1.42, "spread": "0.30 eV (22%)"}, "vibrations": "calculated", "desorption": {"log10_prefactor_per_second_at_250_C": 20.7, "log10_rate_constant_per_second": {"r²SCAN+rVV10": [5.8, 8.7, 10.6], "rev-vdW-DF2": [7.2, 9.8, 11.5], "optB88-vdW": [6.9, 9.1], "HSE06-D3(BJ)": [4.8, 7.9, 9.9], "ωB97M-V": [5.2, 8.1, 10.1]}}}, "fastest_reaction_by_r²SCAN+rVV10_at_250_C": {"equation": "APTES → SiC₉H₂₃NO₃*, with new covalent bonds, with further changes of bonds", "doubts": ["Some of these results are doubtful; see the notes after them."], "sort": "a reaction in which the face's N–Si bond parts", "lengths_at_its_top_Å": {"N–Si, parting": 2.45, "N–Si, forming": 2.3}, "bader_charge_of_the_gas's_atoms_at_its_end_e": 0.0, "vibrations": "calculated", "log10_prefactor_per_second_at_250_C": 14.5, "notes_on_the_results": {"doubts": ["Bonds other than its own changed too, and the energies include that.", "Its reaction energy is that of a lower form of the product, to which no way was calculated."]}}, "other_reactions": [{"equation": "APTES → C₉H₂₂NO₃Si* + H*, by N–H scission, opening one of the face's Si–N bonds", "doubts": ["Some of these results are doubtful; see the notes after them."], "notes_on_the_results": {"doubts": ["At 250 °C its product mostly falls back.", "On its path the molecule comes near its periodic image, so the values include that contact.", "Its reaction energy is that of a lower form of the product, to which no way was calculated."]}}, {"equation": "N–H* + APTES → N–Si(OEt)₂(C₃H₈N)* + EtOH", "doubts": ["Some of these results are doubtful; see the notes after them."], "r²SCAN+rVV10": {"reaction_energy_with_the_by_product_in_the_gas_eV": 0.1, "the_same_with_the_product_settled_to_a_lower_form_which_the_rates_do_not_use_eV": -0.16}, "notes_on_the_results": {"doubts": ["Its saddle is DFT's version of a proposed path's top, and wasn't joined to the reactants and the product, so a higher one may lie on the way."]}}, {"equation": "NH₂* + APTES → C₉H₂₂NO₃Si* + NH₃", "doubts": ["Some of these results are doubtful; see the notes after them."], "r²SCAN+rVV10": {"reaction_energy_with_the_by_product_in_the_gas_eV": -0.78}, "notes_on_the_results": {"doubts": ["On its path the molecule comes near its periodic image, so the values include that contact."]}}], "notes_on_the_results": {"doubts": ["The bound molecule comes within 2.4 Å of its periodic image, so its energy includes that contact."]}}}, "inhibitor_layers": {"TiN(100)": {"form": "a layer of whole APTES molecules (APTES → APTES*)", "doubts": ["Some of these results are doubtful; see the notes after them."], "molecules_in_the_cell": 2, "molecules_per_nm2": 1.1, "height_Å": 4.2, "bonds_to_the_face": {"N–Ti": {"for_each_molecule": 1.0, "mean_Å": 2.33}, "Si–N": {"for_each_molecule": 1.0, "mean_Å": 1.76}, "O–Ti": {"for_each_molecule": 3.0, "mean_Å": 2.17}}, "share_of_the_face_hidden_from_above": 0.85, "widest_opening_from_above_Å": 2.4, "widest_opening_with_one_missing_Å": 7.1, "energy_of_adding_the_first_eV": {"r²SCAN+rVV10": -3.1, "rev-vdW-DF2": -2.64, "optB88-vdW": -2.91, "spread": "0.46 eV (15%)"}, "notes_on_the_results": {"doubts": ["The program warned of the cell with 3 molecules (density in vacuum)."]}}, "Si₃N₄": {"form": "a layer of SiC₉H₂₂NO₃ and H from APTES, held by N–Si bonds, in which each molecule has opened one of the face's own bonds (APTES → SiC₉H₂₂NO₃* + H*)", "doubts": ["Some of these results are doubtful; see the notes after them."], "molecules_in_the_cell": 2, "height_Å": 8.4, "bonds_to_the_face": {"N–Si": {"for_each_molecule": 1.0, "mean_Å": 1.72}}, "share_of_the_face_hidden_from_above": 0.8, "widest_opening_from_above_Å": 3.4, "widest_opening_with_one_missing_Å": 6.3, "face's_protons_left_in_the_cell": {"N–H": 17}, "energy_of_adding_the_first_eV": {"r²SCAN+rVV10": -1.66, "rev-vdW-DF2": -1.39, "optB88-vdW": -1.68, "HSE06-D3(BJ)": -1.72, "ωB97M-V": -1.71, "spread": "0.33 eV (20%)"}, "loss_by_heat": {"equation": "C₉H₂₂NO₃Si* → C₉H₂₀O₃Si + NH₂*", "doubts": ["Some of these results are doubtful; see the notes after them."], "reaction_energy_with_the_by_product_in_the_gas_eV": {"r²SCAN+rVV10": 1.59, "rev-vdW-DF2": 1.47, "optB88-vdW": 1.93, "HSE06-D3(BJ)": 1.73, "ωB97M-V": 1.78, "spread": "0.46 eV (29%)"}, "vibrations": "calculated", "log10_rate_per_molecule_per_second": {"r²SCAN+rVV10": [-20.1, -13.9, -9.6], "rev-vdW-DF2": [-18.4, -12.5, -8.4], "optB88-vdW": [-19.0, -13.0, -8.9], "HSE06-D3(BJ)": [-20.1, -13.9, -9.7], "ωB97M-V": [-21.6, -15.1, -10.7], "spread": [3.2, 2.6, 2.3]}, "notes_on_the_results": {"doubts": ["On its path the molecule comes near its periodic image, so the values include that contact."]}}, "notes_on_the_results": {"doubts": ["By r²SCAN+rVV10 this form wouldn't be taken up in 100 s at 100 Pa and then stay for a second, between 100 and 300 °C, so the layer may not form.", "Its first molecule's energy is -1.66 eV in r²SCAN+rVV10, where the separate calculation of its reactions on the clean face gave -1.22, at another site or in another pose or cell."]}}}, "precursor_on_a_full_layer": {"TiN(100)": {"cell": "1.78 nm², with 234 atoms in the slab and its layer, 2×2 k-points and a cutoff of 540 eV", "not_searched": ["The clean face's reaction Ru(EtCp)₂ → Ru(EtCp)* + EtCp* wasn't searched here.", "The clean face's reaction Ru(EtCp)₂ → C₁₄H₁₇Ru* + H*, by C–H scission, with the H going to the face's N wasn't searched here.", "The products of scission of one of its C–H bonds on the face's metal atoms didn't keep their bonds as DFT relaxed them."], "whole_molecule": {"held_by": "no bond or hydrogen bond, going by distances", "shortest_distances_Å": {"its C to an inhibitor's H": 2.55}, "height_of_its_Ru_above_the_undisturbed_layer's_highest_heavy_atom_Å": 3.0, "bader_charge_of_the_bound_molecule_e": 0.01, "binding_energy_eV": {"r²SCAN+rVV10": -0.8, "rev-vdW-DF2": -0.69, "optB88-vdW": -0.98, "spread": "0.29 eV (36%)"}, "vibrations": "estimated", "desorption": {"log10_prefactor_per_second_at_250_C": 18.2, "log10_rate_constant_per_second": {"r²SCAN+rVV10": [10.0, 11.6, 12.6], "rev-vdW-DF2": [11.3, 12.7, "at once"], "optB88-vdW": [7.8, 9.8, 11.2], "spread": [2.9, null]}}}}, "Si₃N₄": {"note": "These take the layer as given, though r²SCAN+rVV10 doesn't show it to stay at 150 or 250 or 350 °C.", "cell": "1.16 nm², with 179 atoms in the slab and its layer, 1×1 k-points and a cutoff of 540 eV", "whole_molecule": {"held_by": "no bond or hydrogen bond, going by distances", "shortest_distances_Å": {"its H to an inhibitor's O": 2.3}, "height_of_its_Ru_above_the_undisturbed_layer's_highest_heavy_atom_Å": -0.6, "bader_charge_of_the_bound_molecule_e": 0.03, "binding_energy_eV": {"r²SCAN+rVV10": -0.91, "rev-vdW-DF2": -0.78, "optB88-vdW": -1.18, "HSE06-D3(BJ)": -0.9, "ωB97M-V": -1.1, "spread": "0.40 eV (44%)"}, "vibrations": "estimated", "desorption": {"log10_prefactor_per_second_at_250_C": 18.2, "log10_rate_constant_per_second": {"r²SCAN+rVV10": [8.7, 10.5, 11.7], "rev-vdW-DF2": [10.3, 11.8, 12.8], "optB88-vdW": [5.5, 7.9, 9.6], "HSE06-D3(BJ)": [8.8, 10.6, 11.8], "ωB97M-V": [6.4, 8.7, 10.2], "spread": [4.8, 3.9, 3.2]}}}, "other_reactions": [{"equation": "[C₉H₂₁NO₃Si]H* + Ru(EtCp)₂ → [C₉H₂₁NO₃Si]Ru(EtCp)* + EtCpH, where the inhibitor's group is in square brackets", "doubts": ["Some of these results are doubtful; see the notes after them."], "r²SCAN+rVV10": {"reaction_energy_with_the_by_product_in_the_gas_eV": 2.7}, "notes_on_the_results": {"doubts": ["Its saddle wasn't followed down to the reactants and the products.", "The search met a form of the layer that lies 0.24 eV below the one that it was given, and its energies count from that."]}}], "notes_on_the_results": {"doubts": ["The search met a form of the layer that lies 0.24 eV below the one that it was given, and its energies count from that."]}}}, "precursor_on_a_layer_with_one_molecule_missing": {"TiN(100)": {"cell": "1.78 nm², with 197 atoms in the slab and its layer, 2×2 k-points and a cutoff of 540 eV", "not_searched": ["The clean face's reaction Ru(EtCp)₂ → Ru(EtCp)* + EtCp* wasn't searched here."], "whole_molecule": {"held_by": "no bond or hydrogen bond, going by distances", "shortest_distances_Å": {"its H to the face's Ti": 2.4}, "bader_charge_of_the_bound_molecule_e": -0.09, "binding_energy_eV": {"r²SCAN+rVV10": -1.27, "rev-vdW-DF2": -1.05, "optB88-vdW": -1.37, "spread": "0.32 eV (25%)"}, "vibrations": "estimated", "desorption": {"log10_prefactor_per_second_at_250_C": 18.2, "log10_rate_constant_per_second": {"r²SCAN+rVV10": [4.5, 7.1, 8.9], "rev-vdW-DF2": [7.0, 9.2, 10.6], "optB88-vdW": [3.3, 6.2, 8.1], "spread": [3.7, 3.0]}}}, "fastest_reaction_by_r²SCAN+rVV10_at_250_C": {"equation": "Ru(EtCp)₂ → C₁₄H₁₇Ru* + H*, by C–H scission, with the H going to the face's N", "doubts": ["Some of these results are doubtful; see the notes after them."], "sort": "scission of one of its C–H bonds at the face's N", "reaction_energy_eV": {"r²SCAN+rVV10": -0.45, "rev-vdW-DF2": -0.15, "optB88-vdW": -0.46, "spread": "0.31 eV (69%)"}, "vibrations": "estimated", "log10_prefactor_per_second_at_250_C": 13.0, "notes_on_the_results": {"doubts": ["By r²SCAN+rVV10 at 250 °C its product mostly falls back, so its rate rests on the assumed further step, and would be higher if that is quicker.", "Its saddle wasn't followed down to the reactants and the products."]}}, "other_reactions": [{"equation": "[C₉H₂₂NO₃Si]H* + Ru(EtCp)₂ → [C₉H₂₂NO₃Si]Ru(EtCp)* + EtCpH, where the inhibitor's group is in square brackets", "r²SCAN+rVV10": {"reaction_energy_with_the_by_product_in_the_gas_eV": 0.02}}]}, "Si₃N₄": {"note": "These take the layer as given, though r²SCAN+rVV10 doesn't show it to stay at 150 or 250 or 350 °C.", "cell": "1.16 nm², with 142 atoms in the slab and its layer, 1×1 k-points and a cutoff of 540 eV", "whole_molecule": {"held_by": "no bond or hydrogen bond, going by distances", "shortest_distances_Å": {"its C to the face's H": 2.38}, "bader_charge_of_the_bound_molecule_e": 0.01, "binding_energy_eV": {"r²SCAN+rVV10": -1.2, "rev-vdW-DF2": -1.07, "optB88-vdW": -1.51, "HSE06-D3(BJ)": -1.26, "ωB97M-V": -1.38, "spread": "0.44 eV (37%)"}, "vibrations": "estimated", "desorption": {"log10_prefactor_per_second_at_250_C": 18.2, "log10_rate_constant_per_second": {"r²SCAN+rVV10": [5.3, 7.8, 9.4], "rev-vdW-DF2": [6.8, 9.0, 10.5], "optB88-vdW": [4.8, 6.9], "HSE06-D3(BJ)": [4.6, 7.2, 9.0], "ωB97M-V": [3.1, 6.0, 7.9]}}}, "fastest_reaction_by_r²SCAN+rVV10_at_250_C": {"equation": "N–H* + Ru(EtCp)₂ → N–Ru(EtCp)* + EtCpH", "doubts": ["Some of these results are doubtful; see the notes after them."], "sort": "exchange of its EtCp with the face's N–H", "lengths_at_its_top_Å": {"N–H, parting": 1.41, "H–C, forming": 1.29, "Ru–N, forming": 2.14}, "reaction_energy_with_the_by_product_in_the_gas_eV": {"r²SCAN+rVV10": 2.1, "rev-vdW-DF2": 2.02, "optB88-vdW": 1.75, "HSE06-D3(BJ)": 1.99, "ωB97M-V": 2.11, "spread": "0.36 eV (17%)"}, "vibrations": "estimated", "log10_prefactor_per_second_at_250_C": 12.4, "notes_on_the_results": {"doubts": ["Its saddle wasn't followed down to the reactants and the products."]}}, "other_reactions": [{"equation": "[C₉H₂₁NO₃Si]H* + Ru(EtCp)₂ → [C₉H₂₁NO₃Si]Ru(EtCp)* + EtCpH, where the inhibitor's group is in square brackets", "r²SCAN+rVV10": {"reaction_energy_with_the_by_product_in_the_gas_eV": 2.44}}]}}, "comparison": {"about": "These are calculated steps on ideal slabs, and no forecast of whether or where a film grows, even where the methods agree. A rule that we built on such steps called 22 of 50 published cases of selective deposition rightly (44%), where always saying “no selectivity” gets 25. What follows comes from the same states as the rates above. The precursor's uptake is how often an empty site gains it for at least a second. Where the bound molecule stays that long, every collision is assumed to count, less any that a calculated saddle before that state turns back. Otherwise it's the collisions times the chance of its likeliest reaction that leaves its central atom there. It has a range where a product can fall back or carry that atom off, or where the whole molecule, if it ignored its neighbours, would fill most sites but leaves within a second, as the further step that uses that state up takes a second or no time. Where r²SCAN+rVV10 has a by-product leave within that second, its calculated exit is the further step, and gives no range. By our own criterion the inhibitor stays where a lone molecule takes the layer's form within 100 s at 100 Pa, and then can't return to the gas within a second. A form that loses an H to a metal, or an acidic one to a bare metallic nitride's N or a metal's adsorbed O (whose hop to the metal is assumed), stays instead unless it's over 0.2 eV uphill in free energy, with that H adsorbed or gone as H₂ at 0.1 Pa, and always where we lack the H's energy. The layer is then taken to be complete, unless heat removes one of its molecules, or takes one over the top of a scission on a metal (other than a β hydrogen's), within a second, which may only thin it, and the precursor then has no rate. Nor has it where a form that wouldn't last crosses such a top, or loses one of two fragments other than H, sooner than it returns to the gas. Otherwise, where no form stays the surface is taken to be clean, though a few molecules may still break there, and where only another form does, whose layer wasn't calculated, the precursor has no rate. A layer is full by our own cut-off on what a further molecule gains, and a missing molecule's site is as it was before the inhibitor came. Further bonds, cross-links and reactions of a molecule's leftover ligands are left out, and only a few sorts of loss were searched. A form that has given off a by-product is assumed not to return, though on a hydroxylated oxide it might, by taking a neighbouring OH's proton.", "the_inhibitor's_fate": {"TiN(100)": {"r²SCAN+rVV10": ["stays", "stays", "stays"], "rev-vdW-DF2": ["stays", "stays", "stays in another form"], "optB88-vdW": ["stays", "stays", "stays in another form"]}, "Si₃N₄": {"r²SCAN+rVV10": ["doesn't stay by the paths that were found", "has no known fate (its layer's energies and a lone molecule's disagree)", "doesn't stay"], "rev-vdW-DF2": ["doesn't stay by the paths that were found", "doesn't stay by the paths that were found", "doesn't stay"], "optB88-vdW": ["has no known fate (its layer's energies and a lone molecule's disagree)", "has no known fate (its layer's energies and a lone molecule's disagree)", "doesn't stay"], "HSE06-D3(BJ)": ["stays", "has no known fate (its layer's energies and a lone molecule's disagree)", "doesn't stay"], "ωB97M-V": ["doesn't stay by the paths that were found", "doesn't stay by the paths that were found", "doesn't stay"]}}, "log10_of_the_precursor's_uptake_on_TiN(100)_over_that_on_Si₃N₄": {"without the inhibitor": {"r²SCAN+rVV10": ["16.6 to 21.8", "13.5 to 17.7", "11.4 to 15.0"], "rev-vdW-DF2": ["14.8 to 18.7", "12.1 to 15.2", "10.2 to 12.9"], "optB88-vdW": ["14.2 to 17.1", "11.6 to 13.9", "9.8 to 11.8"], "spread": [4.7, 3.8, 3.2]}}, "at_250_C": {"the inhibitor": "By r²SCAN+rVV10, on TiN(100) the inhibitor stays, and on Si₃N₄ it has no known fate (its layer's energies and a lone molecule's disagree). On TiN(100) a lone molecule also reacts with the face, which this layer of whole molecules leaves out. On TiN(100) each of its molecules keeps a reactive group on its Si, whose further reactions are left out. On TiN(100) no rate is given for the layer's loss by H₂. On Si₃N₄ the inhibitor would react in about 10^3.4 s, so a longer dose or a slightly lower barrier would leave some of it. By rev-vdW-DF2 and ωB97M-V, on Si₃N₄ it doesn't stay by the paths that were found.", "without the inhibitor": "By r²SCAN+rVV10, on TiN(100) the precursor is taken up by reacting (Ru(EtCp)₂ → C₁₄H₁₇Ru* + H*, by C–H scission, on the face's metal atoms), at about 10^-3 s⁻¹, or at about 10^1 s⁻¹ if the product of another path (Ru(EtCp)₂ → C₁₄H₁₇Ru* + H*, by C–H scission, with the H going to the face's N), which can fall back, is used up at once. On TiN(100) that holds only if the H that it loses doesn't return. On Si₃N₄ the precursor is taken up by reacting (N–H* + Ru(EtCp)₂ → N–Ru(EtCp)* + EtCpH), at under 10^-10 s⁻¹. On Si₃N₄ part of that reaction's way has no calculated top, so the rate may be too high. On Si₃N₄ that reaction may have an easier way than the one that is given, so the rate may be too low. Its calculated uptake is at least tenfold faster on TiN(100) by all 3 methods."}}, "run_times": {"about": "Measured hours of all the calculations that this pair draws on, most of which other records share. A card is a GPU.", "programs": ["dft", "dft", "PET-MAD-S 1.6.0", "dft-python", "simple-dftd3 1.7"], "r²SCAN+rVV10": {"core_hours": 1894.22, "card_hours": 0.33}, "rev-vdW-DF2": {"core_hours": 172.59}, "optB88-vdW": {"core_hours": 153.48}, "HSE06-D3(BJ)": {"core_hours": 66.42, "card_hours": 0.05}, "ωB97M-V": {"core_hours": 300.31, "card_hours": 0.08}, "searches, and other runs": {"core_hours": 880.6, "card_hours": 0.29}}}